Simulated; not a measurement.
{"formula": "Mn6Si5", "space_group": "Ibam", "property": "relaxed structure and formation energy", "method": {"name": "r²SCAN", "program": "dft", "known_error": "On magnetic metals in our tests, it missed measured formation enthalpies by 0.08 eV per atom and volumes by 2% on average. Its competing phases and elements may have used one too. Put on one zero, their energies agreed within 0.13 meV per atom in nine of ten, but about one magnetic run in fifty ended in another state."}, "notes": ["A learned potential took the relaxation's first steps, and DFT finished it. No distortion of lower symmetry was looked for, except any that an order of spins or orbitals brings, so the crystal may be unstable against one.", "The hull is built from a list of measured and predicted phases of these elements, in the same method. Most of those were relaxed by a learned potential and then loosely by DFT, which in a few left the potential's cell as it was.", "In our tests the cohesive energies of 22 transition metals missed by 0.4 eV per atom on average, and a compound carries its elements' errors in proportion.", "The states at the Fermi level are averaged over about 0.1 eV.", "A label such as Mn1 counts that element's sites, in the structure's order.", "The formation energy is relative to antiferromagnetic δ-Mn (lower in r²SCAN than its usual form) and diamond Si.", "Our list of phases has no other structure of this formula, so none was compared.", "r²SCAN can give a metal moments that are too large, or that the real one lacks, and can choose the wrong order.", "r²SCAN's large moments on Mn made several metals' volumes over 5% too large in our tests."], "structure": {"cell": {"a": 7.22, "b": 15.606, "c": 4.812}, "sites": [["Mn", "8g", 0, 0.3104, 0.25], ["Mn", "8j", 0.1061, 0.1446, 0], ["Mn", "8j", 0.2469, 0.4333, 0], ["Si", "4a", 0, 0, 0.25], ["Si", "8j", 0.0924, 0.5655, 0], ["Si", "8j", 0.2061, 0.7844, 0]], "relaxed_in": "r²SCAN", "before_relaxation": {"source": "a guess, made by putting other elements into another crystal's structure, and relaxing or resizing it with learned potentials", "space_group": "Ibam", "cell": {"a": 7.238, "b": 15.576, "c": 4.797}, "sites": [["Mn", "8g", 0, 0.3089, 0.25], ["Mn", "8j", 0.1078, 0.1447, 0], ["Mn", "8j", 0.2479, 0.4348, 0], ["Si", "4a", 0, 0, 0.25], ["Si", "8j", 0.0888, 0.5662, 0], ["Si", "8j", 0.2065, 0.7859, 0]]}}, "values": {"formation_energy_eV_per_atom": -0.341, "energy_above_hull_meV_per_atom": 8, "cohesive_energy_eV_per_atom": 4.22, "band_gap_eV": 0.0, "states_at_fermi_level_per_eV_per_atom": 0.31, "unenhanced_sommerfeld_coefficient_mJ_per_K2_per_mol_of_atoms": 0.73, "density_g_per_cm3": 5.76, "volume_Å3_per_atom": 12.32, "magnetic_order": "ferromagnetic", "kind_of_order_is_decided_in_this_method": true, "net_moment_μB_per_formula_unit": 15.03, "dimensions_of_bonding": 3, "is_polar": false, "nearest_neighbours_Å": {"Mn–Si": 2.35, "Si–Si": 2.41}, "neighbours": {"Mn1": "6 Si (2 at 2.38, 2 at 2.42 and 2 at 2.47 Å) and 6 Mn (2 at 2.41, 2 at 2.88 and 2 at 2.95 Å)", "Mn2": "7 Si at 2.50 to 2.75 Å and 7 Mn at 2.85 to 2.95 Å", "Mn3": "7 Si at 2.35 to 2.65 Å and 5 Mn (1 at 2.86, 2 at 2.88 and 2 at 2.90 Å)", "Si1": "2 Si at 2.41 Å and 8 Mn (4 at 2.42 and 4 at 2.67 Å)", "Si2": "7 Mn at 2.35 to 2.65 Å and 3 Si (1 at 2.44 and 2 at 2.75 Å)", "Si3": "9 Mn at 2.35 to 2.75 Å and 2 Si at 2.71 Å"}, "lowest_mixture_of_other_formulas": [{"formula": "MnSi", "space_group": "P2_13", "share_of_atoms": 0.636, "formation_energy_eV_per_atom": -0.332, "structure_is_from": "the Materials Project"}, {"formula": "Mn5Si3", "space_group": "P6_3/mcm", "share_of_atoms": 0.364, "formation_energy_eV_per_atom": -0.378, "structure_is_from": "the Materials Project"}], "energy_above_that_mixture_meV_per_atom": 8}, "notes_on_the_results": {"notes": ["The relaxed crystal is itself among the listed phases, one built by analogy with a form of V₆Si₅."]}, "run_times": {"relaxation_and_ground_state": ["The learned potential PET-OMat, first guess at the structure, which DFT may not use (22 atoms): 15 s on 4 vCPUs (AMD EPYC).", "r²SCAN single point (22 atoms, 48 k-points, spin-polarised): 45 s on 4 vCPUs (AMD EPYC).", "r²SCAN single point, 37 runs (spin-polarised): from 12 s (22 atoms, 200 k-points, light settings) to 57 s (44 atoms, 100 k-points, light settings) on 16 vCPUs, summing to 19 min.", "r²SCAN relaxation, 3 runs (spin-polarised, 6 steps): from 32 s (22 atoms, 160 k-points) to 53 s (22 atoms, 135 k-points) on 16 vCPUs (AMD EPYC), summing to 2.2 min.", "r²SCAN single point, 4 runs (22 atoms, 200 k-points, spin-polarised, light settings): 94 s to 4.1 min each on 16 vCPUs (AMD EPYC), summing to 9.4 min.", "r²SCAN single point with band energies (22 atoms, 320 k-points, bands at 175 k-points, spin-polarised): 58 s on 16 vCPUs (AMD EPYC).", "Together these used 8.4 vCPU-hours."]}}